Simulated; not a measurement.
{"formula": "PuPd2Si2", "space_group": "I4/mmm", "property": "surface energy and work function", "of": {"face": "(1 0 1)", "terminations": ["Pu, with Pd at 0.95 Å beneath it as cut", "Pd, with Si at 0.53 Å beneath it as cut"]}, "method": {"name": "r²SCAN on a slab", "program": "dft"}, "notes": ["The cut breaks 17.8 Pu–Pd (3.23 to 3.29 Å), 17.8 Pu–Si (3.15 Å), 8.9 Pd–Pd (2.92 Å) and 8.9 Pd–Si (2.46 Å) bonds per nm², for the two new faces together.", "The slab's two sides differ, so its energy and stress are their means, and any pair of numbers is in the order of the terminations.", "The slab is bare and stoichiometric. A learned potential (PET-OMat) chose its cut and starting positions, from which r²SCAN relaxed it, with its middle held.", "The values leave out spin–orbit coupling.", "The remaining notes are on the crystal's structure and ground state.", "A partly filled 5f shell has several states in r²SCAN, and a calculation can end in one that is up to 0.1 eV per atom above the lowest, with another gap and another ranking of the magnetic orders. In our tests, r²SCAN's volumes for metals with moments on plutonium ran from 6% too small to 10% too large.", "The ground state's moments on plutonium are the spins alone, without the orbital moments that spin–orbit coupling brings. The real moments on plutonium, and their order, may be quite different, and in many such metals they vanish.", "DFT can miss strong correlation in the 5f bands of plutonium, so the real states at the Fermi level may be quite different.", "r²SCAN can give a metal moments that are too large, or that the real one lacks, and can choose the wrong order."], "caution": "Some of these results are doubtful; see the notes after them.", "values": {"mean_surface_energy_J_per_m2": null, "work_function_eV": null}, "structure": {"cell": {"a": 4.138, "c": 10.077}, "sites": [["Pu", "2a", 0, 0, 0], ["Pd", "4d", 0, 0.5, 0.25], ["Si", "4e", 0, 0, 0.3843]], "relaxed_in": "r²SCAN", "starting_structure": "a calculated one from the Materials Project", "slab": {"atoms": 20, "thickness_A": 15.4, "surface_cell": {"a": 4.12, "b": 5.82, "gamma": 110.7}}}, "ground_state": {"method": "r²SCAN", "program": "dft", "energy_above_hull_meV_per_atom": 0, "magnetic_order": "antiferromagnetic"}, "notes_on_the_results": {"notes": ["The slab, or the cell that it's set against, may not have kept the crystal's state of spins and orbitals. So its figures are unreliable, and none is given as a value.", "The remaining notes are on the crystal's structure and ground state.", "In its magnetic order, a distortion strains the crystal by up to 0.3% and shifts atoms by up to 0.03 Å, which is averaged out in the structure that is given.", "Spin–orbit coupling takes the ground state's density of states at the Fermi level from 0.85 to 0.67 per eV per atom. So large a change may come from a sharp peak, and is then unreliable."], "on_the_method": {"known_error": "None applies, since it gives no value."}}, "run_times": {"this_property": ["The learned potential PET-OMat, first guess at the structure, which DFT may not use (10 atoms): 10 s on 4 vCPUs (AMD EPYC).", "The learned potential PET-OMat, screening and relaxations of candidate slabs, 4 runs (at most 96 atoms): from 36 s (1 face) to 1.9 min (12 faces) on 16 vCPUs, summing to 4.2 min.", "r²SCAN relaxation in a fixed cell, with its SCF unconverged, 6 runs (spin-polarised, cell with vacuum): from 9.3 min (20 atoms, 45 k-points) to 2.3 h (60 atoms, 25 k-points) on 16 vCPUs (AMD EPYC), summing to 6.7 h.", "r²SCAN relaxation in a fixed cell, with its SCF unconverged (60 atoms, 27 k-points, spin-polarised, cell with vacuum): 55 min on 32 vCPUs (Intel Xeon).", "r²SCAN relaxation in a fixed cell, 2 runs (spin-polarised, cell with vacuum): 40 min (20 atoms, 45 k-points, 5 steps) and 2.0 h (40 atoms, 35 k-points, 4 steps) on 32 vCPUs.", "r²SCAN relaxation in a fixed cell, 2 runs (spin-polarised, cell with vacuum, 4 steps): 15 min (20 atoms, 81 k-points) and 31 min (30 atoms, 45 k-points) on 16 vCPUs (AMD EPYC).", "r²SCAN single point, with its SCF unconverged, 4 runs (spin-polarised, cell with vacuum): from 15 min (20 atoms, 196 k-points) to 40 min (40 atoms, 70 k-points) on 16 vCPUs, summing to 98 min.", "r²SCAN single point, 5 runs (spin-polarised): from 9.8 min (10 atoms, 1,764 k-points) to 73 min (30 atoms, 98 k-points, cell with vacuum) on 32 vCPUs, summing to 2.7 h.", "r²SCAN single point, 3 runs (spin-polarised): from 3.7 min (10 atoms, 1,274 k-points) to 11 min (20 atoms, 630 k-points) on 16 vCPUs (AMD EPYC), summing to 23 min.", "r²SCAN relaxation in a fixed cell, out of memory (60 atoms, 25 k-points, spin-polarised, cell with vacuum): 6 s on 32 vCPUs (AMD EPYC).", "Together these used 353 vCPU-hours.", "These runs were for 6 cuts of its faces together."]}}